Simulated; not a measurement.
{"formula": "MoPt2", "space_group": "Immm", "property": "Raman spectrum", "method": {"name": "harmonic modes at Γ, from force constants by perturbation theory in r²SCAN", "program": "The DFT code, with our own scripts for the modes and their symmetries", "known_error": "In our tests on 8 metals, half of 23 measured Raman lines were met within 2.1%, but three were 13 to 15% off."}, "notes": ["The lines' areas aren't calculated.", "The k-points can move a metal's low modes far: in our tests a denser mesh raised one by half in one metal, and made a large imaginary one real in another.", "Wavevectors q are in the reciprocal axes of the conventional cell.", "The values leave out spin–orbit coupling."], "caution": "Some of these results are doubtful; see the notes after them.", "values": {"lines_allowed_by_symmetry": 3, "strongest_line_cm-1": null, "strongest_line_percent_of_area": null, "strongest_line_efficiency_1e-9_per_cm_per_sr": null, "total_efficiency_1e-9_per_cm_per_sr": null, "lines": [{"frequency_cm-1": 109, "symmetry": "B2g", "kinetic_energy_and_motion": "Pt 100%"}, {"frequency_cm-1": 160, "symmetry": "B3g", "kinetic_energy_and_motion": "Pt 100%"}, {"frequency_cm-1": 182, "symmetry": "Ag", "kinetic_energy_and_motion": "Pt 100%"}], "optical_modes_by_where_symmetry_allows_them": {"Raman": "Ag + B2g + B3g", "infrared": "B1u + B2u + B3u"}}, "structure": {"cell": {"a": 2.761, "b": 3.952, "c": 8.308}, "sites": [["Mo", "2a", 0, 0, 0], ["Pt", "4i", 0, 0, 0.3367]], "relaxed_in": "r²SCAN", "starting_structure": "a calculated one from the Materials Project"}, "ground_state": {"method": "r²SCAN", "program": "dft", "energy_above_hull_meV_per_atom": 0, "magnetic_order": "none"}, "notes_on_the_results": {"notes": ["In r²SCAN the crystal has no gap, so any laser would be in resonance.", "Its harmonic spectrum, by frozen waves, has a mode of 100i cm⁻¹ at q = (1/2, 1/2, 0), so the crystal may distort at 0 K, and all of this is for the undistorted structure."]}, "run_times": {"this_property": ["r²SCAN DFPT Γ-point phonons with their ground state (3 atoms, 4,608 k-points): 3.9 min on 16 vCPUs (AMD EPYC)."]}}